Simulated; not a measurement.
{"formula": "Y4ZrAs5", "space_group": "I4/m", "property": "electric field gradients and quadrupole couplings", "method": {"name": "r²SCAN", "program": "dft", "known_error": "In our tests on 74 crystals, 83 quadrupole couplings of various elements lay typically 10% from the measured ones, and within 25% four times in five, though small ones can be far off."}, "notes": ["The gradients are for atoms at rest. Vzz is the tensor's principal value of largest size. A coupling is the size of eQVzz/h, for the isotope's tabulated quadrupole moment Q (Stone, IAEA, INDC(NDS)-0833, 2021). A site's number counts its element's sites in the structure's order."], "caution": "Some of these results are doubtful; see the notes after them.", "structure": {"cell": {"a": 9.068, "c": 5.739}, "sites": [["Y", "8h", 0.1996, 0.4025, 0], ["Zr", "2a", 0, 0, 0], ["As", "2b", 0, 0, 0.5], ["As", "8h", 0.0975, 0.7087, 0]], "relaxed_in": "r²SCAN", "starting_structure": "a calculated one from the Alexandria database"}, "values": {"sites": {"Y": {"Vzz_1e21_V_per_m2": 1.45, "asymmetry": 0.19}, "Zr": {"Vzz_1e21_V_per_m2": 4.16, "asymmetry": 0.0, "isotope": "91Zr", "quadrupole_coupling_size_MHz": 17.7, "highest_NQR_line_MHz": 5.31}, "As1": {"Vzz_1e21_V_per_m2": 5.71, "asymmetry": 0.0, "Vzz_axis": "along c (towards a neighbouring Zr)", "isotope": "75As", "quadrupole_coupling_size_MHz": 42.9, "highest_NQR_line_MHz": 21.5}, "As2": {"Vzz_1e21_V_per_m2": 2.0, "asymmetry": 0.09, "Vzz_axis": "at right angles to c (along its bonds to Y and Zr)", "isotope": "75As", "quadrupole_coupling_size_MHz": 15.0, "highest_NQR_line_MHz": 7.51}}}, "ground_state": {"method": "r²SCAN", "program": "dft", "energy_above_hull_meV_per_atom": 16, "magnetic_order": "none"}, "notes_on_the_results": {"notes": ["By Löwdin's projections, As1's p orbital along the axis of Vzz holds 1.31 electrons, and the two across it 1.36 each on average; As2's p orbital along the axis of Vzz holds 1.34 electrons, and the two across it 1.36 each on average. These counts move charge from anions to cations, so they compare only between sites with like neighbours, and to about 0.03 electron. In our tests an imbalance of under 0.2 electron followed the gradient poorly.", "At Y and Zr, a coarser mesh of k-points may change the gradient by up to a quarter, or by 0.04 × 10²¹ V/m² where it is small."]}, "run_times": {"this_property": ["r²SCAN single point with electric field gradients, 2 runs (10 atoms): 11 s (864 k-points) and 19 s (2,048 k-points) on 16 vCPUs (AMD EPYC).", "r²SCAN single point (10 atoms, 384 k-points): 30 s on 4 vCPUs (AMD EPYC).", "Together these used 10 vCPU-minutes."]}}